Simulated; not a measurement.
{"compound": "Ga2(C12H26N2O2)2(Me)2", "formula": "C26H58Ga2N4O4", "g_per_mol": 630.2, "ligands_with_charges_guessed_from_their_bond_lengths": {"C12H26N2O2": "CN(C)CCN(CC(C)(C)[O-])CC(C)(C)[O-], bound by 1 N and 2 O to 2 metal atoms in the start", "Me": "[CH3-], bound by 1 C in the start"}, "crystal": "This packing is hypothetical. The start is the measured structure of Al2(C12H26N2O2)2(Me)2 (at 296 K, Kim et al., 2014, doi:10.1021/om500257j; COD 4083484), with its Al replaced by Ga. A real crystal of the compound, if there is one, may pack or join in another way, which would probably make it less volatile. As it's used here, it's in P2_1/c and is made of molecules, with 2 C26H58Ga2N4O4 in a primitive cell.", "method": "Plane-wave PAW DFT in VASP 6.6.1, at 520 eV, without spin–orbit coupling. rev-vdW-DF2 relaxed the crystal, with its cell and in its starting symmetry unless a mode at Γ proved clearly unstable, and the free molecule. r²SCAN-D4, r²SCAN+rVV10 and, in all but the dearest crystals, PBE0-D4 are single points on those structures. The compound is taken to stay this crystal and to evaporate whole: melting, other crystal forms, the loss of a ligand and decomposition weren't calculated, so a value doesn't show that it can be sublimed. Each molecule is in a cube that keeps it over 9 Å from its images, with a dipole correction. The crystal's k-mesh is 2×2×1 for its energies, in a primitive cell of 8.2×12.8×15.1 Å, and repeats over at least 10.5 Å for its relaxation. PBE0's exact exchange is cut off at 7 Å in both phases. No other size of molecule was tried in the vapour. Its vibrations weren't calculated, so it has no vapour pressure, and the crystal's stability is untested.", "known_errors": ["In a check against measurements, rev-vdW-DF2 met our marks for enthalpies and temperatures, but missed our mark for changes between like compounds. They're mostly halides, carbonyls, cyclopentadienyls and β-diketonates, with no amide or alkoxide. Some vibrations, single points and gases' shapes were redone after its first scores.", "On 69 measured crystals the enthalpy's mean error was 13% in rev-vdW-DF2, 13% in r²SCAN-D4, 19% in r²SCAN+rVV10 and 11% in PBE0-D4, with biases of +8%, +3%, +17% and +3%. Part of that is the measurements', as two of one compound differ by 13% on average, in the 39 that have several. In rev-vdW-DF2 the change between 92 like pairs was off by 14 kJ/mol (81% of its mean size), with the right sign in 40 of the 53 changes of 10 kJ/mol or more.", "On 29, the kelvins at which a measured pressure is reached were off by 8%, 12%, 8% and 12%, in that order of methods, and the pressures by a mean 1.0, 1.6, 1.0 and 1.7 powers of ten. For the 16 metal-organics, hypothetical packings included, log10 of the calculated pressure over the measured one averaged +1.2, +1.9, +0.1 and +2.4, and 9 M(acac)3's entropies of sublimation were 12 to 20% too high, which r²SCAN+rVV10's high enthalpies offset.", "Hypothetical packings were off by 24% in 25 enthalpies and 15% in 6 temperatures, in rev-vdW-DF2. The worst temperature, ZrBr4's, was off by -44%.", "A second DFT program, our DFT code, repeated 44 early crystals' static energies on the same structures. It differed by a mean 1.5% in r²SCAN+rVV10, but was always lower in rev-vdW-DF2: by 4 to 7% for compounds with carbon, and by up to 18% for halides.", "In small crystals, 680 eV (six tested) or finer grids (five) moved the static energies by 0.6% at most. Another 3 Å on the least vacuum and the mesh's least repeat (eleven) moved them by up to 0.3%, or 2% in SbI3. A larger cell for the vibrations moved six crystals' entropies by up to 1.6%, and their lowest optical modes by up to 7%, but in 39 whose first cell had forces of over 0.04 eV/Å it moved the entropy by up to 6%, and in 17 of those a low mode by 10 to 58%. ", "For a random 30 early molecules of over 35 atoms, a longer search of the gas's shapes, from another seed, gained at most 0.6 kJ/mol (0.3% of the static energy). "], "spin": {"net_unpaired_electrons": "0", "about": "No other spin of the crystal's own molecule was calculated. The monomer's spin was chosen separately."}, "sublimation": [{"change": "Ga2(C12H26N2O2)2(Me)2, crystal → Ga2(C12H26N2O2)2(Me)2, gas", "static_energy_kJ_per_mol": {"rev-vdW-DF2": 180.4, "r²SCAN-D4": 163.4, "r²SCAN+rVV10": 190.9, "PBE0-D4": 150.7, "range": "40.2 kJ/mol, 23% of their mean size"}, "enthalpy_at_298_K_kJ_per_mol_guessed_as_2RT_less": {"rev-vdW-DF2": 175.5, "r²SCAN-D4": 158.4, "r²SCAN+rVV10": 185.9, "PBE0-D4": 145.8, "range": "40.1 kJ/mol, 24% of their mean size"}}, {"change": "1/2 Ga2(C12H26N2O2)2(Me)2, crystal → GaC13H29N2O2 (the monomer), gas", "static_energy_kJ_per_mol": {"rev-vdW-DF2": 148.0, "r²SCAN-D4": 145.9, "r²SCAN+rVV10": 160.5, "PBE0-D4": 139.7, "range": "20.8 kJ/mol, 14% of their mean size"}, "enthalpy_at_298_K_kJ_per_mol_guessed_as_2RT_less": {"rev-vdW-DF2": 143.0, "r²SCAN-D4": 141.0, "r²SCAN+rVV10": 155.6, "PBE0-D4": 134.7, "range": "20.9 kJ/mol, 15% of their mean size"}}], "parts_of_the_first_static_energy_kJ_per_mol": {"parting_the_rigid_molecules_in_rev-vdW-DF2": 190.6, "their_relaxing_in_the_gas_in_rev-vdW-DF2": -10.1, "the_D4_term_of_r²SCAN-D4": 110.5, "the_D4_term_of_PBE0-D4": 167.2}, "in_rev-vdW-DF2": {"mean_bonds_Å": {"relaxed_crystal": {"Ga–O": 1.957, "Ga–C": 1.969, "Ga–N": 2.342}, "gas": {"Ga–O": 1.953, "Ga–C": 1.973, "Ga–N": 2.372}}, "crystal": {"density_g_per_cm3": 1.341, "short_contacts_between_molecules_Å": {"H···H": 2.14, "N···H": 2.62, "C···H": 2.84}, "space_group": "P2_1/c", "hall_symbol": "-P 2ybc", "cell_Å_and_degrees": [8.243, 15.145, 12.809, 90.0, 102.514, 90.0], "fractional_sites": "Ga 0.5185 0.5889 0.9383; O 0.3108 0.6379 0.8813; O 0.5461 0.5430 0.0825; N 0.8490 0.9151 0.0583; N 0.5553 0.7189 0.0398; C 0.9883 0.8855 0.1421; C 0.8273 0.0102 0.0679; C 0.1106 0.7525 0.8827; C 0.1831 0.6463 0.0352; C 0.6194 0.5579 0.2749; C 0.8297 0.5830 0.1637; C 0.6951 0.8684 0.0627; C 0.2512 0.6974 0.9502; C 0.6459 0.5926 0.1677; C 0.6931 0.7743 0.0186; C 0.3926 0.7623 0.9991; C 0.5837 0.6894 0.1529; C 0.7049 0.5906 0.8647; H 0.9694 0.9009 0.2235; H 0.0072 0.8138 0.1373; H 0.1032 0.9185 0.1329; H 0.7269 0.0337 0.0023; H 0.9431 0.0446 0.0628; H 0.7954 0.0288 0.1453; H 0.1552 0.7867 0.8183; H 0.0629 0.8020 0.9318; H 0.0073 0.7088 0.8461; H 0.0787 0.6047 0.9946; H 0.1375 0.6914 0.0903; H 0.2779 0.6026 0.0822; H 0.4894 0.5672 0.2820; H 0.7025 0.5918 0.3421; H 0.6489 0.4868 0.2816; H 0.8638 0.5126 0.1719; H 0.9103 0.6207 0.2285; H 0.8527 0.6060 0.0868; H 0.5914 0.9062 0.0138; H 0.6736 0.8673 0.1455; H 0.8106 0.7403 0.0524; H 0.6823 0.7772 0.9313; H 0.3566 0.8040 0.0615; H 0.4086 0.8058 0.9330; H 0.4651 0.6941 0.1789; H 0.6730 0.7334 0.2054; H 0.7487 0.6574 0.8520; H 0.6649 0.5583 0.7866; H 0.8098 0.5524 0.9110"}, "gas": {"Ga2(C12H26N2O2)2(Me)2": {"search": "The learned potential OrbMol-v2 relaxed 72 shaken starts, with any groups turned, and no other isomer tried. DFT relaxed the shape that it has in the crystal's start, and the potential's lowest. The second ended lower, by 3.2 kJ/mol.", "ligand_atoms_at_bonding_distance": "Ga has 1 C and 1 N and 3 O (×2)", "dipole_D": 0.92, "structure_Å": "Ga -0.411 1.249 -0.750; Ga 0.244 -1.689 0.262; O 1.034 1.950 -1.686; O -1.206 -2.381 1.196; O -0.834 -0.609 -1.119; O 0.653 0.168 0.641; N -3.453 4.307 -1.982; N 3.781 -2.167 4.385; N -1.399 1.363 -2.926; N 1.316 -1.859 2.347; C -4.589 4.448 -2.882; C -3.096 5.588 -1.389; C 3.990 -2.592 5.762; C 5.040 -1.757 3.777; C 2.117 2.598 -3.709; C 1.648 0.184 -3.240; C -2.138 -3.220 3.227; C -1.707 -0.772 2.939; C -1.970 -2.371 -2.322; C -3.253 -0.561 -1.166; C 1.632 1.926 1.976; C 3.066 0.317 0.708; C -2.300 3.708 -2.649; C 3.109 -3.208 3.610; C 1.129 1.622 -3.061; C -1.199 -2.184 2.598; C -1.970 -0.890 -1.940; C 1.757 0.479 1.494; C -2.575 2.253 -3.059; C 2.500 -2.749 2.279; C -0.256 1.847 -3.736; C 0.228 -2.466 3.146; C -1.774 -0.041 -3.218; C 1.645 -0.458 2.721; C -1.562 2.372 0.389; C 1.368 -2.870 -0.853; H -4.358 5.107 -3.754; H -4.902 3.467 -3.268; H -5.439 4.885 -2.338; H -2.276 5.447 -0.669; H -3.964 6.000 -0.852; H -2.771 6.336 -2.149; H 4.454 -1.777 6.336; H 4.651 -3.487 5.839; H 3.024 -2.837 6.228; H 5.770 -2.598 3.712; H 4.876 -1.370 2.762; H 5.495 -0.953 4.375; H 1.801 3.635 -3.519; H 2.188 2.439 -4.798; H 3.116 2.456 -3.271; H 2.647 0.105 -2.784; H 1.729 -0.089 -4.306; H 0.994 -0.539 -2.733; H -2.142 -3.150 4.328; H -3.163 -3.053 2.864; H -1.830 -4.235 2.933; H -2.745 -0.674 2.583; H -1.693 -0.580 4.026; H -1.109 -0.004 2.430; H -1.045 -2.640 -2.853; H -2.826 -2.601 -2.976; H -2.052 -2.989 -1.415; H -4.149 -0.730 -1.785; H -3.258 0.482 -0.817; H -3.300 -1.210 -0.278; H 0.664 2.089 2.473; H 2.438 2.166 2.689; H 1.713 2.616 1.121; H 3.164 -0.697 0.294; H 3.055 1.020 -0.138; H 3.942 0.529 1.343; H -1.452 3.728 -1.947; H -2.002 4.318 -3.536; H 3.811 -4.049 3.381; H 2.315 -3.636 4.242; H -2.955 2.202 -4.102; H -3.366 1.861 -2.403; H 3.262 -2.255 1.659; H 2.196 -3.655 1.729; H -0.282 1.403 -4.752; H -0.369 2.933 -3.853; H 0.305 -2.177 4.213; H 0.363 -3.558 3.084; H -0.956 -0.500 -3.792; H -2.682 -0.073 -3.851; H 0.825 -0.082 3.350; H 2.561 -0.429 3.332; H -2.488 2.693 -0.109; H -1.004 3.273 0.690; H -1.828 1.813 1.297; H 1.201 -3.921 -0.571; H 1.106 -2.752 -1.912; H 2.440 -2.650 -0.744"}, "GaC13H29N2O2 (the monomer)": {"search": "The learned potential OrbMol-v2 relaxed 40 shaken starts, with its groups turned and its ligands swung about the metal. DFT relaxed the shape that it has in the crystal's start, and the potential's lowest. The second ended lower, by 3.1 kJ/mol. The potential then pulled loose donor atoms onto the metal, and searched again if that helped. DFT relaxed the result, which lowered it by 4.0 kJ/mol.", "net_unpaired_electrons": 0, "ligand_atoms_at_bonding_distance": "Ga has 1 C and 2 N and 2 O", "dipole_D": 5.11, "structure_Å": "Ga -0.834 0.151 -0.604; O 0.701 0.289 -1.658; O -1.405 0.963 0.982; N -0.852 -2.021 -0.176; N 1.103 -0.196 1.004; C -1.694 -2.290 1.004; C -1.394 -2.724 -1.355; C 2.946 -0.538 -1.911; C 2.475 1.902 -1.763; C 0.029 2.861 1.386; C -1.258 1.761 3.226; C 0.553 -2.432 0.022; C 2.034 0.517 -1.258; C -0.503 1.518 1.913; C 1.263 -1.645 1.125; C 2.188 0.493 0.305; C 0.629 0.491 2.210; C -2.363 0.337 -1.845; H -1.669 -3.364 1.269; H -1.358 -1.685 1.855; H -2.727 -1.994 0.779; H -0.797 -2.459 -2.239; H -2.432 -2.412 -1.523; H -1.361 -3.820 -1.205; H 4.009 -0.293 -1.751; H 2.751 -0.566 -2.993; H 2.774 -1.546 -1.506; H 2.454 1.921 -2.863; H 3.497 2.150 -1.427; H 1.786 2.676 -1.395; H 0.777 3.309 2.062; H -0.815 3.560 1.284; H 0.479 2.746 0.389; H -2.059 2.496 3.064; H -0.586 2.142 4.014; H -1.717 0.824 3.576; H 1.053 -2.271 -0.942; H 0.601 -3.515 0.261; H 2.335 -1.929 1.102; H 0.878 -1.965 2.106; H 2.199 1.529 0.668; H 3.169 0.048 0.575; H 1.463 0.974 2.760; H 0.197 -0.269 2.881; H -2.176 -0.150 -2.812; H -2.517 1.411 -2.029; H -3.295 -0.059 -1.412"}}}, "run_times": ["r²SCAN single point on a molecule, to choose its spin, in VASP (94 atoms): 138 s on 32 vCPUs (AMD EPYC).", "rev-vdW-DF2 relaxation of a crystal and its cell in VASP (188 atoms): 3,751 s on 16 vCPUs (AMD EPYC).", "single points on a crystal, up to r²SCAN+rVV10, in VASP (188 atoms): 943 s on 16 vCPUs (AMD EPYC).", "single points on a crystal, up to PBE0, in VASP (188 atoms): 5,764 s on 16 vCPUs (Intel Xeon).", "rev-vdW-DF2 single point on a molecule in its crystal's shape, in VASP (94 atoms): 426 s on 32 vCPUs (AMD EPYC).", "a search of a molecule's shapes, with the learned potential OrbMol-v2, 4 runs (47 to 94 atoms): 116 to 446 s each on 8 vCPUs (Intel Xeon).", "rev-vdW-DF2 relaxation of a molecule in VASP, 2 runs (94 atoms): 967 to 1,412 s each on 32 vCPUs (AMD EPYC).", "single points on a molecule, up to r²SCAN+rVV10, in VASP (94 atoms): 981 s on 32 vCPUs (AMD EPYC).", "single points on a molecule, up to PBE0, in VASP (94 atoms): 1,983 s on 32 vCPUs (Intel Xeon).", "r²SCAN single point on a molecule, to choose its spin, in VASP (47 atoms): 64 s on 16 vCPUs (Intel Xeon).", "rev-vdW-DF2 relaxation of a molecule in VASP, 3 runs (47 atoms): 432 to 639 s each on 16 vCPUs (AMD EPYC).", "single points on a molecule, up to r²SCAN+rVV10, in VASP (47 atoms): 345 s on 16 vCPUs (Intel Xeon).", "single points on a molecule, up to PBE0, in VASP (47 atoms): 786 s on 16 vCPUs (AMD EPYC)."]}